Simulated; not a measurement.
{"formula": "Tl", "space_group": "P6_3/mmc", "property": "relaxed structure and ground state", "method": {"name": "revPBE+D3", "program": "dft", "in_general": "The crystal is relaxed with density functional theory in a plane-wave PAW code, using revPBE+D3, with spin. That is revPBE, a GGA functional, with the D3(BJ) correction for dispersion forces. DFT starts from a learned potential's guess (PET-MAD or PET-OMat) where that lies near the starting structure, and from the starting structure too where the guess goes far. A few collinear magnetic orders are tried wherever a moment survives, and the relaxation keeps the starting symmetry unless such an order lowers it. All this is at 0 K, for perfectly ordered crystals, without zero-point energy, spin–orbit coupling or a Hubbard U."}, "structure": {"cell": {"a": 3.496, "c": 5.559}, "sites": [["Tl", "2c", "1/3", "2/3", 0.25]], "relaxed_in": "revPBE+D3", "starting_structure": "a measured one from the Crystallography Open Database", "before_relaxation": {"space_group": "P6_3/mmc", "cell": {"a": 3.456, "c": 5.525}, "sites": [["Tl", "2c", "1/3", "2/3", 0.25]]}}, "values": {"volume_Å3_per_atom": 29.42, "density_g_per_cm3": 11.54, "formation_energy_eV_per_atom": 0.0, "band_gap_eV": 0.0, "magnetic_order": "none"}, "measured": ["Measured at 297 K: a = 3.456 Å and c = 5.525 Å (Wyckoff, Crystal Structures, volume 1, 1963; COD 9008519). The relaxed volume is 3.0% larger."], "notes_on_the_results": {"notes": ["Relaxed Tl: space group P6_3/mmc, 2 atoms in the primitive cell, 29.42 Å³ per atom, 11.54 g/cm³", "Neighbours: Tl has 12 Tl (6 at 3.44 and 6 at 3.50 Å) [anticuboctahedron].", "Formation energy: 0.000 eV per atom, from hcp Tl (space group P6_3/mmc).", "Magnetism: no moments survive from a start with parallel spins.", "Band gap (revPBE+D3): none, so it is a metal. The density of states at the Fermi level, averaged over about 0.1 eV, is 0.42 per eV per atom."]}, "run_times": {"this_calculation": ["revPBE+D3 single point (2 atoms, 196 k-points, spin-polarised): 3 s on 4 vCPUs (Intel Xeon).", "revPBE+D3 relaxation, 2 runs (2 atoms): 7 s (1,764 k-points, 8 steps) and 12 s (4,332 k-points, 6 steps) on 4 vCPUs (AMD EPYC).", "revPBE+D3 single point with band energies (2 atoms, 847 k-points, bands at 300 k-points): 3 s on 4 vCPUs (AMD EPYC).", "s-dftd3, D3 dispersion energies at several volumes (2 atoms): 1 s on 4 vCPUs (AMD EPYC).", "Together these used 1.7 vCPU-minutes."]}}